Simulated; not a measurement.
{"formula": "Ba2NdAlO5", "space_group": "P2_1", "property": "second-order optical susceptibility", "method": {"name": "r²SCAN perturbation theory to third order, for the electrons at low frequency with the ions held", "program": "Our DFT code, with our own scripts for the figures over directions", "known_error": "In our tests on 17 crystals with gaps over 1.5 eV in r²SCAN, a main entry was typically 15% from the one measured with infrared light and at worst 3 times it, in NaNO₂, and small entries were far rougher."}, "notes": ["The response has local fields but no excitons, and keeps r²SCAN's own gap, which is about 4.5 eV on its k-mesh, though a mesh can miss the band edges.", "d is half of χ⁽²⁾, in Voigt's notation with x along a, y along b and z normal to both. Symmetry, and Kleinman's at low frequency, gives the entries that aren't listed, and all change sign in the inverted crystal.", "A powder's d is Kurtz and Perry's root mean square over orientations, which ignores phase matching. The largest d is a size, without its sign.", "The tests that give the known error had no compound of Nd.", "The remaining notes are on the crystal's structure and ground state.", "Nd is calculated as trivalent, with its 4f electrons held in the core, so their moment and levels are left out. Its PAW file is pslibrary's, regenerated with an added f projector that was set by agreement with VASP.", "The gap in r²SCAN is usually too narrow, but the 4f levels that are left out, above all Pr's and Tb's, can really lie inside a wide gap, and make the real one narrower still."], "values": {"powder_d_pm_per_V": 1.35, "largest_d_with_pump_and_harmonic_polarised_alike_pm_per_V": 2.4, "light_polarised_for_that_d": "along b", "d_pm_per_V": {"d22": -2.4, "d16": 1.3, "d23": 1.08, "d14": 0.39}, "refractive_indices_for_light_polarised": {"at θ = 37° from z and φ = 0° from x": 1.899, "along b": 1.923, "at θ = 53° from z and φ = 180° from x": 1.952}, "miller_ratio_pm_per_V": 0.068}, "structure": {"cell": {"a": 7.371, "b": 6.145, "c": 7.567, "beta": 118.19}, "sites": [["Ba", "2a", 0.1379, 0, 0.3967], ["Ba", "2a", 0.2984, 0.5027, 0.1448], ["Nd", "2a", 0.4048, 0.4981, 0.6703], ["Al", "2a", 0.17, 0.9837, 0.8349], ["O", "2a", 0.0904, 0.5221, 0.3501], ["O", "2a", 0.2193, 0.016, 0.0862], ["O", "2a", 0.2305, 0.7143, 0.7981], ["O", "2a", 0.3156, 0.1716, 0.7759], ["O", "2a", 0.4988, 0.7655, 0.5144]], "relaxed_in": "r²SCAN", "starting_structure": "a calculated one from the Materials Project"}, "ground_state": {"method": "r²SCAN", "program": "our DFT code", "energy_above_hull_meV_per_atom": 14, "magnetic_order_without_4f_moments": "none"}, "notes_on_the_results": {"notes": ["Miller's ratio is the powder's d over the cube of the mean linear susceptibility. The run bounds its own numerical error at 0.05 pm/V in an entry of d."]}, "run_times": {"this_property": ["Our DFT code, r²SCAN DFPT Raman tensors and χ⁽²⁾ with their ground state (18 atoms, 18 k-points, 4×4×4 k-mesh for the field's response in a reduced basis): 13 min on 16 vCPUs (AMD EPYC)."]}}